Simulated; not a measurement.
{"formula": "BaIr(PO4)2", "space_group": "C2/m", "property": "magnetic ordering temperature, exchange couplings and magnons", "method": {"name": "r²SCAN fit to collinear orders' energies, with a classical Monte Carlo", "program": "The DFT code and UppASD 6.0.2", "known_error": "On insulators in our tests, it came within a quarter of the measured ordering temperature for 8 of 17, and was mostly too high."}, "notes": ["These values belong to the calculated collinear order, which may well not be the real one, and another order would have others.", "The couplings are from the energies of collinear orders, with the relaxed crystal held. 10 runs were made, in cells of up to 24 atoms. The k-meshes have 54 to 72 points. The order's distortion, which is averaged out of the structure, is left out of these runs too. It lowers the calculated order, so the model can understate that order's stability and its ordering temperature.", "The Curie–Weiss temperature is much rougher than an ordering temperature, and can have the wrong sign where couplings compete.", "With the same couplings, quantum spins S would have mean-field and Curie–Weiss temperatures (S + 1)/S times as large as these classical ones.", "The values leave out spin–orbit coupling.", "The remaining notes are on the crystal's structure and ground state.", "The magnetic orders were compared without spin–orbit coupling, which is strong on Ir, and can change which is lowest.", "r²SCAN can choose the wrong magnetic order, or give one to a crystal that really has none."], "caution": "Some of these results are doubtful; see the notes after them.", "values": {"neel_temperature_K": null}, "structure": {"cell": {"a": 8.044, "b": 5.218, "c": 7.84, "beta": 95.53}, "sites": [["Ba", "2a", 0, 0, 0], ["Ir", "2c", 0, 0, 0.5], ["P", "4i", 0.3734, 0, 0.7016], ["O", "4i", 0.2428, 0, 0.5449], ["O", "4i", 0.3134, 0, 0.8785], ["O", "8j", 0.0158, 0.2572, 0.3115]], "relaxed_in": "r²SCAN", "starting_structure": "a calculated one, made by putting other elements into a structure from the Materials Project or the Crystallography Open Database and relaxing it with the learned potential PET-OMat"}, "ground_state": {"method": "r²SCAN", "program": "dft", "energy_above_hull_meV_per_atom": 32, "magnetic_order": "antiferromagnetic", "kind_of_order_is_decided_in_this_method": false}, "notes_on_the_results": {"notes": ["The fit is too poor for any of the figures below to be given as a value. Such a misfit comes from couplings of more than two spins, from orbitals that are filled differently in different orders, or from longer couplings than could be fitted.", "They are fitted to E = −Σ J e·e over pairs of unit vectors, so a positive J favours parallel spins. There are 4 couplings, out to 8.9 Å, which take in those of longer bonds. Of the couplings, 2 are too small to tell from none, and taken as none. The fit has no separate term for 2 bonds within that reach. The fit misses the energies by 0.67 meV per spin, where those energies span 10 meV per spin. The spins are Ir 1.0 μB, by the orders' net moments.", "The chief couplings in meV, each with the first atom's number of such neighbours and how their spins lie: Ir–Ir −2.33 (4 at 4.79 Å, half opposed), −1.71 (2 at 5.22 Å, opposed).", "All of one atom's couplings add up to: Ir +3.41 meV. In such a sum each counts as positive where it favours this order. In the model, parallel spins lie 8.1 meV per spin above this order, with the structure held.", "Cooled in UppASD, the model ends in a spiral or canted state, 1.6 meV per spin below this order. That gain is 48.2% of the cooled state's energy. In that state the Ir–Ir pairs at 4.79 Å that are parallel in this order have a mean cosine of −0.68, and the Ir–Ir pairs at 5.22 Å that are opposed in this order have a mean cosine of −0.06.", "In a classical Monte Carlo (UppASD) the cooled state orders at 7.2 K, against 25 K in mean field. That state isn't the collinear order that was calculated. In one direction its order has next to no stiffness, since its layers or chains are hardly coupled or since couplings cancel, and a lone layer or chain of such spins never quite orders. So the Monte Carlo's figure is only an estimate: the temperature at which the order spreads across the finite sample that was simulated, or across one of its layers. Whether and where the real crystal orders would depend on its anisotropy and on quantum fluctuations, which are left out. The Curie–Weiss temperature is −49 K.", "The remaining notes are on the crystal's structure and ground state.", "In its magnetic order, a distortion strains the crystal by up to 0.4% and shifts atoms by up to 0.03 Å, which is averaged out in the structure that is given.", "Without a U, the gap in r²SCAN of a compound with moments on an open d shell can be several times too narrow."]}, "run_times": {"this_property": ["r²SCAN single point, 10 runs (24 atoms, spin-polarised): from 10 s (54 k-points) to 28 s (60 k-points) on 16 vCPUs (AMD EPYC), summing to 2.7 min.", "UppASD, classical Heisenberg Monte Carlo temperature scan with the model's ground state (2 spins and 6 couplings per cell, supercells of some thousands of spins): 75 s on 16 vCPUs (AMD EPYC).", "Together these used 63 vCPU-minutes."]}}